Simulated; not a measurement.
{"formula": "BaRh2Zn3", "space_group": "Cmcm", "property": "orbital make-up of the electronic states", "method": {"name": "r²SCAN, with Löwdin's projections of the states", "program": "our DFT code", "known_error": "In our tests on 61 crystals, our DFT code and VASP agreed within 0.05 eV on a centre and 1 point on a share nine times in ten, but another choice of orbitals often changes a share by 10 to 60% of itself, and typically moves a centre by 0.1 eV, or by 0.3 for an early metal's d and 0.7 for a metal's p."}, "notes": ["Our DFT code projects the states on free atoms' orbitals, made orthogonal by Löwdin's method, and our own script averages over energy, so counts and shares are approximate.", "A shell's centre is the mean energy of the middle 80% of its filled states, over all its element's atoms, and its marks are the means around their 10% and 90% points. Its count includes its share of the bonds, so a formally empty shell has one too.", "In our tests against measurement (in arXiv:1505.05245 and arXiv:2007.11150), r²SCAN put the d states of Zn and Cd 1.6 to 3.2 eV too high.", "Energies are from the Fermi level, and states are counted down to −12 eV, or −17 for Ba 5p and Zn 3d. A shell may have gaps between its marks, so its centre is a mean and needn't be a level. Weight in a distant band can pull a mark far out, and the centre too.", "Densities of states are of both spins, and are converged to about 5%, except beside narrow peaks and in dips. Those at the Fermi level are averaged over about 0.1 eV, so beside a steep edge they take in its tail.", "The rest of the states lies in shells that aren't named, such as most elements' outer s, or in no orbital, as between the atoms. Most metals' empty p shells aren't projected on, so their neighbours' counts and shares take in part of that weight.", "The empty d shell of Ba is projected on for the shares, and not for the counts.", "The d shell of Ba is wide enough to take in part of the neighbours' states, so its weight at the Fermi level can be too high.", "These states are calculated without spin–orbit coupling, which would split Ba 5p."], "structure": {"cell": {"a": 10.286, "b": 7.83, "c": 5.772}, "sites": [["Ba", "4c", 0, 0.1592, 0.25], ["Rh", "8e", 0.303, 0, 0], ["Zn", "4c", 0, 0.5672, 0.25], ["Zn", "8g", 0.2022, 0.7709, 0.25]], "relaxed_in": "r²SCAN", "starting_structure": "a calculated one from the Open Quantum Materials Database"}, "values": {"filled_shells": {"Ba 5p": {"electrons_per_atom": 6.0, "centre_eV": -13.78, "lower_mark_eV": -14.1, "upper_mark_eV": -13.5}, "Rh 4d": {"electrons_per_atom": 8.9, "centre_eV": -1.87, "lower_mark_eV": -3.9, "upper_mark_eV": -0.7}, "Zn 3d": {"electrons_per_atom": 10.0, "centre_eV": -7.04, "lower_mark_eV": -7.4, "upper_mark_eV": -6.7}}, "states_at_the_fermi_level_per_eV_per_atom": 0.36, "mean_states_per_eV_per_atom_in_ranges_from_the_fermi_level": {"−1.5 to 0 eV": 0.98, "−0.3 to 0 eV": 0.54, "0 to 0.3 eV": 0.29, "0 to 1.5 eV": 0.43}, "shares_at_the_fermi_level_percent": {"Rh 4d": 37, "Ba 5d": 26, "Zn 3d": 2, "the rest": 36}, "states_at_the_fermi_level_per_eV_per_atom_of_its_element": {"Ba 5d": 0.56, "Rh 4d": 0.4, "Zn 3d": 0.012}}, "ground_state": {"method": "r²SCAN", "program": "our DFT code", "energy_above_hull_meV_per_atom": 0, "magnetic_order": "none"}, "notes_on_the_results": {"notes": ["Within 1.5 eV of the Fermi level the density of states, per eV and atom and averaged over about 0.1 eV, is highest (1.61) at the lower end of that range. Within 1.5 eV of the Fermi level it is lowest (0.28) at +0.15 eV."]}, "run_times": {"this_property": ["Our DFT code, r²SCAN single point with density of states, 2 runs (12 atoms, 6×6×6 k-mesh, 1,452-point k-mesh for the density of states): 33 to 35 s each on 16 vCPUs (AMD EPYC).", "Of these, the runs added for the analysis of the shells (methods run: r²SCAN) used 9.3 vCPU-minutes.", "Of these, the runs added for the analysis of the Fermi level (methods run: r²SCAN) used 8.8 vCPU-minutes.", "A calculation may also rest on runs that weren't added for it."]}}